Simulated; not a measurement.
{"formula": "LaScGa2Al2", "space_group": "P-3m1", "property": "plasma frequency and Fermi velocity", "method": {"name": "r²SCAN", "program": "The DFT code and BoltzTraP2 26.3.1", "known_error": "In our tests on 28 metals, its plasma frequencies missed the measured ones by 13% in the median and were mostly too high, most of all in the magnets Fe and FeSn, at 1.7 and 2.6 times the measured."}, "notes": ["BoltzTraP2 interpolated the bands from 211 irreducible k-points. The sums over the Fermi surface are at 300 K, without spin–orbit coupling. The plasma frequency is Drude's, unscreened. All electrons are taken to have one mean free path λ, which isn't calculated. Correlations that make electrons heavier are left out."], "structure": {"cell": {"a": 4.44, "c": 7.254}, "sites": [["La", "1a", 0, 0, 0], ["Sc", "1b", 0, 0, 0.5], ["Ga", "2d", "1/3", "2/3", 0.2892], ["Al", "2d", "1/3", "2/3", 0.7101]], "relaxed_in": "r²SCAN", "starting_structure": "a calculated one from the Alexandria database"}, "values": {"plasma_frequency_eV": 3.66, "rms_fermi_velocity_1e5_m_per_s": 4.42, "resistivity_times_mean_free_path_1e-16_ohm_m2": 17.3, "lowest_plasma_frequency_eV": 3.53, "highest_plasma_frequency_eV": 3.72, "resistivity_times_mean_free_path_along_best_axis_1e-16_ohm_m2": 17.1, "resistivity_times_mean_free_path_along_worst_axis_1e-16_ohm_m2": 17.4}, "ground_state": {"method": "r²SCAN", "program": "dft", "energy_above_hull_meV_per_atom": 65, "magnetic_order": "none"}, "notes_on_the_results": {"notes": ["The plasma frequency is 3.72 eV in the ab plane and 3.53 along c, with a root mean square of 3.66. On their own k-mesh, these sums have 0.54 states per eV and atom at the Fermi level.", "The resistivity times λ is 17.4 × 10⁻¹⁶ Ω m² in the ab plane and 17.1 along c, with a harmonic mean of 17.3."]}, "run_times": {"this_property": ["r²SCAN single point with band energies, 2 runs (6 atoms, 450 k-points): 10 s (bands at 82 k-points) and 14 s (bands at 211 k-points) on 4 vCPUs (AMD EPYC).", "r²SCAN single point with band energies (6 atoms, 450 k-points, bands at 320 k-points): 8 s on 16 vCPUs (AMD EPYC).", "BoltzTraP2, band interpolation and Boltzmann transport, 2 runs (6 atoms, 6 bands): 6 s (82 irreducible k-points) and 6 s (211 irreducible k-points) on 4 vCPUs (Intel Xeon).", "Together these used 4.5 vCPU-minutes."]}}